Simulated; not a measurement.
{"formula": "Ra2NpCmO6", "space_group": "C2/m", "property": "effective masses", "method": {"name": "r²SCAN without spin–orbit coupling or phonons, as the bare bands' conductivity masses, averaged over each edge's carriers at 300 K", "program": "The DFT code and BoltzTraP2 26.3.1"}, "notes": ["A carrier's mass is the harmonic mean over directions.", "The distance to the next band is the least at one k-point, among the states within 0.1 eV of the edge.", "The moments are held in their order, which a real crystal may have lost at 300 K. Another order, even of nearly the same energy, can halve or double a heavy mass.", "Values are capped at 50 mₑ. A heavier mass is only rough, and the interpolation's noise can make it far too light.", "In reality an actinide's 5f bands are much changed by spin–orbit coupling and by correlation, which are left out, so the figures for any edge that is made of them are only a rough guide.", "The remaining notes are on the crystal's structure and ground state.", "Nearly all the compounds of Cm and Ra from which the hull is built are copies of like elements' compounds, so a missing competing phase is likelier than usual.", "A partly filled 5f shell has several states in r²SCAN, and a calculation can end in one that is up to 0.1 eV per atom above the lowest, with another gap and another ranking of the magnetic orders. An order of the 5f electrons can distort a crystal far more here than it really does: in our tests it strained a cubic one by 3.5%.", "The ground state's moments on neptunium are the spins alone, without the orbital moments that spin–orbit coupling brings. The real moments on neptunium, and their order, may be quite different, or they may vanish.", "r²SCAN puts the filled 5f levels of neptunium too high and the empty ones too low, so the real gap may be much wider than r²SCAN's, as it was by 1.5 to 2 eV in our tests of three dioxides.", "The ground state's two gaps alone don't show whether spin–orbit coupling has inverted the bands.", "With spin–orbit coupling a gap in r²SCAN is usually too narrow, unless the bands are inverted, so it needn't be nearer the real one than the gap without.", "r²SCAN can choose the wrong magnetic order, or give one to a crystal that really has none."], "caution": "Some of these results are doubtful; see the notes after them.", "values": {"electron_mass_mₑ": 5.8, "electron_masses_by_direction_mₑ": {"along c": 3.8, "along b": 4.1, "normal to the bc plane": "over 50"}, "electron_density_of_states_mass_mₑ": 5.2, "effective_density_of_conduction_states_at_300_K_per_cm3": 2.9e+20, "distance_to_the_next_conduction_band_of_its_spin_eV": 0.02, "hole_mass_mₑ": 10, "hole_masses_by_direction_mₑ": {"along c": 5.0, "along b": 11, "normal to the bc plane": "over 50"}, "hole_density_of_states_mass_mₑ": 7.8, "effective_density_of_valence_states_at_300_K_per_cm3": 5.5e+20, "distance_to_the_next_valence_band_of_its_spin_eV": 0.48}, "structure": {"cell": {"a": 10.867, "b": 6.249, "c": 6.321, "beta": 125.18}, "sites": [["Ra", "4i", 0.2503, 0, 0.7521], ["Np", "2a", 0, 0, 0], ["Cm", "2d", 0, 0.5, 0.5], ["O", "4i", 0.2406, 0, 0.2995], ["O", "8j", 0.0297, 0.2396, 0.79]], "relaxed_in": "r²SCAN", "starting_structure": "a guess, made by putting other elements into another crystal's structure, with its cell estimated from like compounds, by learned potentials and a fit to DFT's volumes"}, "ground_state": {"method": "r²SCAN", "program": "dft", "energy_above_hull_meV_per_atom": 0, "magnetic_order": "antiferromagnetic", "kind_of_order_is_decided_in_this_method": false}, "notes_on_the_results": {"notes": ["Electrons: 3.80 mₑ along c, 4.08 along b and 160 normal to the bc plane, with a harmonic mean of 5.83. Their density-of-states mass, with all bands and valleys, is 5.16 mₑ. At the edge's own wavevector, the next band of its spin lies 0.12 eV higher. Among the states within 0.1 eV of the edge, that vertical distance falls to about 0.02 eV.", "Holes: 5.05 mₑ along c, 11.0 along b and 180 normal to the bc plane, with a harmonic mean of 10.2. Their density-of-states mass, with all bands and valleys, is 7.84 mₑ. At the edge's own wavevector, the next band of its spin lies 0.58 eV lower. Among the states within 0.1 eV of the edge, that vertical distance falls to about 0.48 eV.", "The gap of these bands, 1.03 eV, is well under HSE06's, 3.05, so their edges may be other states than the real ones, or have other shapes.", "The magnetic cell is twice as large as the crystal's primitive cell. That folds the bands, so the next band can be the same one, brought from another wavevector.", "The remaining notes are on the crystal's structure and ground state.", "The crystal's relaxation began in space group Fm-3m with 10 atoms in the primitive cell, and didn't keep that symmetry.", "The magnetic order is undecided, since the states that were compared may fill their orbitals differently.", "Against the structure on which the magnetic orders were first compared, the lowest one's relaxation strains the crystal by up to 2.0% and shifts atoms by up to 0.37 Å."], "on_the_method": {"known_error": "We have no test on magnets or on bands as narrow as its electrons' and holes', whose masses depend strongly on the functional, and whose real carriers often hop as small polarons."}}, "run_times": {"this_property": ["r²SCAN single point with band energies, 5 runs (20 atoms, 120 k-points, spin-polarised): from 8.5 min (bands at 320 k-points) to 13 min (bands at 295 k-points) on 16 vCPUs (Intel Xeon), summing to 52 min.", "BoltzTraP2, band interpolation and Boltzmann transport (20 atoms, 10 bands, 517 irreducible k-points): 6 s on 4 vCPUs (Intel Xeon).", "Together these used 14 vCPU-hours."]}}